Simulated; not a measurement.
{"formula": "NbVMo", "space_group": "I4mm", "property": "plasma frequency and Fermi velocity", "method": {"name": "r²SCAN", "program": "The DFT code and BoltzTraP2 26.3.1", "known_error": "In our tests on 28 metals, its plasma frequencies missed the measured ones by 13% in the median and were mostly too high, most of all in the magnets Fe and FeSn, at 1.7 and 2.6 times the measured."}, "notes": ["BoltzTraP2 interpolated the bands from 387 irreducible k-points. The sums over the Fermi surface are at 300 K, without spin–orbit coupling. The plasma frequency is Drude's, unscreened. All electrons are taken to have one mean free path λ, which isn't calculated. Correlations that make electrons heavier are left out."], "caution": "The crystal's structure or ground state is in some doubt; see the notes after the results.", "structure": {"cell": {"a": 3.133, "c": 9.517}, "sites": [["Nb", "2a", 0, 0, 0], ["V", "2a", 0, 0, 0.3245], ["Mo", "2a", 0, 0, 0.6728]], "relaxed_in": "r²SCAN", "starting_structure": "a calculated one from the Alexandria database"}, "values": {"plasma_frequency_eV": 6.4, "rms_fermi_velocity_1e5_m_per_s": 4.96, "resistivity_times_mean_free_path_1e-16_ohm_m2": 6.49, "lowest_plasma_frequency_eV": 5.29, "highest_plasma_frequency_eV": 6.89, "resistivity_times_mean_free_path_along_best_axis_1e-16_ohm_m2": 5.65, "resistivity_times_mean_free_path_along_worst_axis_1e-16_ohm_m2": 9.25}, "ground_state": {"method": "r²SCAN", "program": "dft", "energy_above_hull_meV_per_atom": 51, "magnetic_order": "none"}, "notes_on_the_results": {"notes": ["The plasma frequency is 6.89 eV in the ab plane and 5.29 along c, with a root mean square of 6.40. On their own k-mesh, these sums have 0.99 states per eV and atom at the Fermi level.", "The resistivity times λ is 5.65 × 10⁻¹⁶ Ω m² in the ab plane and 9.25 along c, with a harmonic mean of 6.49.", "The remaining notes are on the crystal's structure and ground state.", "Another structure of this formula, one built by analogy with a form of NbVCr, in space group Imma, lies 13 meV per atom below the crystal."]}, "run_times": {"this_property": ["r²SCAN single point with band energies, 3 runs (3 atoms, 972 k-points): from 9 s (bands at 161 k-points) to 13 s (bands at 320 k-points) on 4 vCPUs (AMD EPYC), summing to 33 s.", "BoltzTraP2, band interpolation and Boltzmann transport, 2 runs (3 atoms, 6 bands): 11 s (387 irreducible k-points) and 12 s (161 irreducible k-points) on 4 vCPUs (AMD EPYC).", "Together these used 3.7 vCPU-minutes."]}}